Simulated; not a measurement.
{"title": "On amorphous SiO₂ with 1.4 free OH per nm², one Si atom takes 1 tfac", "sort": "removal by an acid", "process": "A model of a step in thermal atomic layer etching. Materials and reagents are varied systematically, so this pair needn't be a known or workable etch.", "surface": "amorphous SiO₂ with 1.4 free OH per nm². The reacting atom is one of the top Si atoms, chosen for its low coordination. It starts with 4 O as neighbours.", "notation": "Each energy is that of its equation's right side less the left, so it's negative where energy is released. What isn't in square brackets is a gas. tfac is trifluoroacetylacetonate.", "series": [{"series": "On oxides, a metal atom takes 1 tfac", "what_changes": "the surface", "here": "amorphous SiO₂ with 1.4 free OH per nm²"}, {"series": "On amorphous SiO₂ with 1.4 free OH per nm², one Si atom takes 1 of an anionic ligand", "what_changes": "the ligand", "here": "tfac"}, {"series": "On amorphous SiO₂ with 1.4 free OH per nm², one Si atom takes one tfac after another", "what_changes": "their number", "here": 1}], "method": {"slab": "The slab was cut from a glass that the learned potential PET-MAD-S 1.6 quenched from the melt, and that r²SCAN+rVV10 relaxed to zero stress. Its lower part is held, and the cut bonds there are capped with H or OH. That potential chose which silanols to condense, and annealed the top, and r²SCAN+rVV10 then chose among several forms. For this record DFT relaxed all but the 34 held atoms of the slab's 95 (Si₂₉H₈O₅₈), in a periodic cell of 12.05 by 12.04 Å at 91° (1.45 nm²) that is 30 Å high.", "dft": "Plane-wave PAW DFT in our DFT code, with a cutoff of 570 eV (around which the plane waves fade out), the Γ point alone, Gaussian smearing of 0.02 eV and a dipole correction. Each gas is one molecule in a box, at the same cutoff. Structures were converged on r²SCAN+rVV10's own forces, to 0.03 eV/Å unless a doubt says otherwise, by our optimiser, in which a learned potential only chooses the next point. Each energy is then a single point with a search for lower electronic states, magnetic ones included. The values in HSE06-D3(BJ), rev-vdW-DF2, RPBE and ωB97M-V are such single points on r²SCAN+rVV10's structures, and not those methods' own minima or saddles. RPBE has no dispersion term, so can put a state that dispersion binds, as it does a large adsorbed molecule, far too high.", "search": "Each changed surface was searched with the potential PET-MAD-S 1.6, learned from r²SCAN without spin, with D3(BJ) added, in 480 relaxations from random starts, short hot dynamics, ligands placed anew, hops of anions and hops of protons. Only forms in which every ligand is whole and bonded to the reacting atom, and no other metal atom has moved by over 1.6 Å, were counted. None was counted in which a bridge between two other Si has opened. Those counts include a deeper search, from new starts and with more moves of anions, for the surface with 1 tfac on its Si atom and 1 H on its O atoms. More starts were then made from these states' forms and their relatives' (with other ligands, or more or fewer, on this slab or a like one), and most were first relaxed and ranked with a second learned potential. Such a start led DFT to the given form of [the surface with 1 tfac on its Si atom and 1 H on its O atoms]. This record's counts and times leave out that ranking, and the starts that weren't kept. Molecules' shapes and spins were searched with the learned potential OrbMol-v2. DFT relaxed the lowest one or few of each, and its own lowest is given. A lower form may exist."}, "known_errors": ["This sort missed our check against whether acetylacetone etches oxide powders continuously, a little or not at all, which tests only an order. Over 9 cases, the energy of an atom's whole removal from one flat face in r²SCAN+rVV10 put 7 of 20 like pairs (35%) in the measured order, where the mark was 75% and chance gives 50%. So these energies alone don't tell which oxides an acid etches. No other acid was tested. Split afterwards, 4 of 6 pairs of one valence were right, but only 3 of the other 14. The likely reason is that these energies lack the entropy of the gas that is used up, and so favour a metal that takes more ligands.", "A search with twice the effort and another seed led DFT to a form of one of the changed surfaces over 0.1 eV lower in 11 of 46 repeated cases (by up to 1.33 eV). Those repeats were made without any deeper search. On halides, slabs with 1.5 to 2.1 times the atoms changed 12 cases' energies by 0.076 eV on average (2.1% of their mean size), and by at most 0.22. VASP, on the same structures and where it found the same total moments, changed 26 cases' energies by 0.035 eV on average (1.3% of their mean size), and by at most 0.18. A finer k-mesh changed 24 cases' energies by 0.007 eV on average (0.2% of their mean size), and by at most 0.08.", "With two or more ligands on the atom, one search alone can miss a far lower form. ", "Molecules and crystals passed our check of the changes between like cases, against measured or tabulated enthalpies, which include the vibrations that these energies lack. r²SCAN+rVV10's mean errors, with their shares of the enthalpies' mean size, were 0.17 eV (5%) for 19 sublimations of halides, 0.10 eV (9%) for 13 gaseous dimers and adducts, 0.31 eV (33%) for 9 gas reactions that each exchange two to four F for Cl (half of it from InF₃ alone) and 0.33 eV (35%) for 4 reactions that form gaseous acetylacetonates. In the first two groups its values mostly lie above the enthalpies. On r²SCAN+rVV10's structures the four shares were 4, 8, 50 and 52% in HSE06-D3(BJ); 11, 10, 39 and 46% in rev-vdW-DF2; 43, 42, 41 and 53% in RPBE; 4, 5, 35 and 24% in ωB97M-V.", "Energies are electronic ones, extrapolated to no smearing, with no zero-point, thermal or entropy terms and no spin–orbit coupling. They hold for this slab and coverage, and the slab's size wasn't varied for this case.", "These are differences between minima. No barrier was calculated, nor any decomposition of the ligands, and each gas is the one written molecule, though some would condense or form larger ones."], "doubts": ["This is one patch of 1.5 nm² of one glass, whose sites differ from each other and from other patches'. It has strained small rings, and hollows about 5 Å deep. Its two silanols are a vicinal pair, with no hydrogen bond. One top Si is strongly flattened, and may be unusually reactive.", "The reacting Si is in a strained three-membered ring, so it's probably more reactive than most of a silica surface."], "values": [{"quantity": "energy to take up the last ligand from its acid", "definition": "[the starting surface] + Htfac → [the surface with 1 tfac on its Si atom and 1 H on its O atoms]", "eV": {"r²SCAN+rVV10": -2.35, "HSE06-D3(BJ)": -2.3, "rev-vdW-DF2": -1.97, "RPBE": -0.6, "ωB97M-V": -2.31}, "agreement": "The 4 methods with dispersion agree on the sign, and span 0.38 eV, or 16% of r²SCAN+rVV10's value. RPBE, without dispersion, has the same sign as r²SCAN+rVV10."}], "states": {"about": "All of these are r²SCAN+rVV10's, unless a key names another method. An atom's number is its place in the cell, and a bonded neighbour is any atom within about 1.3 times the sum of the covalent radii. A slab's gap and edges are those of the whole thin slab at its k-points, surface states and underside included, so they aren't the material's own. The dipole is the whole cell's, and is positive where its positive end is on top. Numbers differ from state to state. Positions are those of the reacting atom, its ligands and their bonded neighbours, or of the atoms around a vacancy, with the vacuum along +z.", "each": [{"state": "the starting surface", "formula": "Si₂₉H₈O₅₈", "bonded_neighbours_Å": {"Si79": "O94 1.62, O70 1.62, O68 1.65, O80 1.67"}, "bonds_that_tie_it_to_the_surface_Å": {"Si79": [1.62, 1.65, 1.67]}, "bader_charges_e": {"Si79": 3.34}, "gap_eV": {"r²SCAN+rVV10": 5.78, "HSE06-D3(BJ)": 6.88}, "band_edges_from_the_vacuum_eV": {"r²SCAN+rVV10": {"highest_filled": -7.85, "lowest_empty": -2.07}, "HSE06-D3(BJ)": {"highest_filled": -8.77, "lowest_empty": -1.89}}, "dipole_e_Å": -0.31, "positions_Å": "O68 11.74 6.12 13.35; O70 9.80 6.16 15.10; Si79 11.40 6.35 14.95; O80 12.15 7.78 15.38; O94 12.05 5.18 15.87"}, {"state": "the surface with 1 tfac on its Si atom and 1 H on its O atoms", "formula": "Si₂₉C₅H₁₃O₆₀F₃", "other_starts_relaxed_by_dft_lie_higher_by_eV": [0.66, 0.74, 0.74, 0.81], "bonded_neighbours_Å": {"Si79": "O70 1.60, O68 1.61, O94 1.62, O97 1.67", "H96": "O94 0.97"}, "bonds_that_tie_it_to_the_surface_Å": {"Si79": [1.6, 1.61]}, "ligands'_bonds_to_metal_atoms_Å": ["tfac: O97–Si79 1.67, O106–Si71 1.78"], "rise_from_its_starting_place_Å": -0.25, "bader_charges_e": {"Si79": 3.34, "O97": -1.4, "O106": -1.32, "sum over the ligands": -0.85}, "gap_eV": {"r²SCAN+rVV10": 2.91, "HSE06-D3(BJ)": 4.11}, "band_edges_from_the_vacuum_eV": {"r²SCAN+rVV10": {"highest_filled": -6.89, "lowest_empty": -3.98}, "HSE06-D3(BJ)": {"highest_filled": -7.76, "lowest_empty": -3.65}}, "dipole_e_Å": 0.16, "positions_Å": "O68 11.61 6.00 13.27; O70 9.59 4.84 14.62; Si71 9.40 0.52 14.40; Si79 10.98 5.63 14.70; O94 10.76 6.91 15.67; H96 9.83 7.12 15.84; O97 12.14 4.70 15.45; C98 12.25 3.47 15.91; C99 13.68 3.18 16.36; F100 14.02 1.91 16.12; F101 13.81 3.41 17.68; F102 14.55 3.96 15.72; C103 11.22 2.58 15.92; C104 11.12 1.26 16.44; C105 11.91 0.70 17.57; O106 10.23 0.47 15.97; H107 10.31 2.91 15.42; H108 12.46 1.44 18.12; H109 12.60 -0.06 17.17; H110 11.22 0.17 18.22"}, {"state": "Htfac", "formula": "C₅H₅O₂F₃", "bonded_neighbours_Å": {"H1": "O11 1.02"}, "bader_charges_e": {"H1": 0.65, "O11": -1.19}}]}, "run_times": ["r²SCAN+rVV10 relaxation in our DFT code, with the learned potential PET-MAD choosing the steps, 6 runs (95 to 110 atoms): 61 to 128 s each on 16 vCPUs (AMD EPYC, AMD EPYC 9755, Intel Xeon).", "r²SCAN+rVV10 single point in our DFT code, with a search for lower electronic states, 6 runs (95 to 110 atoms): 75 to 148 s each on 16 vCPUs (AMD EPYC, AMD EPYC 9755, Intel Xeon).", "search for low forms with the learned potential PET-MAD and D3(BJ), 5 runs (95 to 110 atoms): 1,973 to 6,068 s each on 16 vCPUs (AMD EPYC).", "rev-vdW-DF2 single point in our DFT code, with a search for lower electronic states, 2 runs (95 to 110 atoms): 82 to 85 s each on 16 vCPUs (AMD EPYC, AMD EPYC 9755).", "RPBE single point in our DFT code, with a search for lower electronic states, 2 runs (95 to 110 atoms): 34 to 64 s each on 16 vCPUs (AMD EPYC, AMD EPYC 9755).", "HSE06-D3(BJ) single point in our DFT code, with a search for lower electronic states (95 atoms): 17 s on one H200.", "ωB97M-V single point in our DFT code, with a search for lower electronic states (95 atoms): 24 s on one H200.", "HSE06-D3(BJ) single point in our DFT code, with a search for lower electronic states (110 atoms): 16 s on one H100.", "ωB97M-V single point in our DFT code, with a search for lower electronic states (110 atoms): 42 s on one H100.", "search for a molecule's low forms with the learned potential OrbMol-v2 (15 atoms): 101 s on 8 vCPUs (AMD EPYC).", "r²SCAN+rVV10 relaxation of a molecule in our DFT code, with the learned potential OrbMol-v2 choosing the steps (15 atoms): 47 s on 16 vCPUs (AMD EPYC).", "r²SCAN+rVV10 single point of a molecule in our DFT code, with a search for lower electronic states (15 atoms): 43 s on 16 vCPUs (AMD EPYC).", "rev-vdW-DF2 single point of a molecule in our DFT code, with a search for lower electronic states (15 atoms): 20 s on 16 vCPUs (AMD EPYC).", "RPBE single point of a molecule in our DFT code, with a search for lower electronic states (15 atoms): 10 s on 16 vCPUs (AMD EPYC).", "HSE06-D3(BJ) single point of a molecule in our DFT code, with a search for lower electronic states (15 atoms): 19 s on one H200.", "ωB97M-V single point of a molecule in our DFT code, with a search for lower electronic states (15 atoms): 22 s on one H200."]}